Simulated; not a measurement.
{"material": "amorphous Si₇₁Sr₁₉La₁₀ oxide", "nominal_atomic_percent": {"La": 3.62, "O": 63.77, "Si": 25.72, "Sr": 6.88}, "how_its_cells_were_made": "The learned potential PET-MAD-S 1.6 cooled 6 melts of about 101 atoms (starting temperature 3900 to 4200 K) at 86 to 93 K/ps, with its pressure corrected to DFT's, to 45% of their starting temperature, and then to 300 K in a few ps. VASP, in r²SCAN+rVV10 without spin, then relaxed each glass's atoms and volume at 0 K. Springs kept the hot anions from pairing. So fast a quench leaves more disorder than a real glass has, and the composition may really crystallise or unmix.", "cell": "Number 1 of 6. One cell's values scatter about the glass's.", "atoms_in_the_cell": {"La": 4, "O": 65, "Si": 26, "Sr": 7}, "structure": {"method": "A learned potential's quench, last relaxed in r²SCAN+rVV10 by our DFT code.", "cubic_cell_side_angstrom": 11.429, "positions_angstrom": {"La": [[4.28, 5.93, 7.56], [10.26, 2.8, 10.61], [2.0, 0.19, 9.14], [2.07, 10.39, 1.56]], "O": [[2.0, 3.63, 10.78], [0.14, 3.1, 1.26], [8.37, 3.11, 0.59], [5.11, 10.38, 1.15], [2.68, 3.0, 1.76], [5.42, 8.0, 7.87], [4.37, 10.07, 5.74], [8.98, 4.3, 8.75], [6.07, 5.22, 5.88], [3.28, 2.49, 8.82], [10.3, 2.37, 8.24], [4.14, 1.01, 6.87], [11.29, 0.48, 10.01], [11.1, 4.95, 10.76], [9.37, 9.54, 1.24], [0.82, 3.89, 4.91], [8.39, 5.5, 4.75], [7.82, 3.32, 6.8], [4.24, 10.36, 8.3], [4.34, 1.21, 2.13], [1.76, 5.4, 1.36], [0.91, 7.25, 10.08], [10.1, 6.72, 9.08], [1.69, 10.08, 5.57], [9.5, 10.0, 10.04], [7.49, 6.31, 9.77], [10.13, 7.24, 0.23], [4.07, 4.91, 9.53], [5.31, 3.38, 7.43], [0.89, 1.07, 7.37], [3.11, 7.97, 8.97], [6.19, 5.85, 3.28], [3.09, 7.37, 0.16], [9.83, 2.21, 6.03], [6.88, 7.68, 5.14], [1.95, 5.62, 6.92], [5.13, 9.01, 10.33], [0.86, 11.42, 3.35], [6.06, 2.74, 4.91], [10.31, 7.13, 5.54], [8.43, 6.46, 7.24], [9.8, 11.36, 7.79], [2.19, 9.65, 10.69], [10.18, 4.69, 6.57], [2.58, 0.82, 0.14], [3.31, 9.71, 3.41], [7.27, 10.2, 11.18], [6.23, 11.06, 3.44], [4.4, 2.7, 11.2], [10.83, 0.17, 5.49], [4.44, 5.25, 1.14], [9.06, 0.6, 0.38], [3.16, 7.87, 5.24], [3.0, 5.33, 4.62], [3.29, 7.05, 2.71], [0.5, 8.75, 1.51], [6.51, 11.03, 6.86], [8.82, 1.65, 2.87], [0.33, 9.77, 8.54], [10.99, 9.3, 4.41], [6.33, 8.03, 1.07], [6.69, 1.19, 1.3], [0.97, 7.04, 4.08], [3.08, 3.37, 6.25], [10.03, 7.47, 2.83]], "Si": [[5.67, 0.22, 2.09], [10.74, 1.12, 6.97], [3.5, 1.88, 0.88], [8.84, 10.45, 0.02], [6.0, 9.33, 0.22], [10.41, 8.29, 1.43], [9.42, 3.38, 7.28], [6.38, 3.61, 6.19], [6.88, 6.14, 4.68], [8.24, 1.71, 1.38], [4.94, 11.02, 6.92], [1.49, 3.85, 0.91], [10.6, 10.75, 9.09], [3.49, 3.54, 10.11], [3.08, 9.52, 4.96], [9.33, 5.89, 5.99], [10.94, 6.48, 10.49], [2.56, 6.82, 4.12], [8.66, 5.89, 8.82], [0.41, 10.67, 4.69], [3.92, 2.53, 7.31], [4.53, 8.85, 8.88], [3.19, 6.2, 1.28], [10.94, 7.73, 4.13], [1.97, 4.5, 5.73], [2.25, 8.09, 10.43]], "Sr": [[4.64, 3.88, 3.25], [11.09, 2.28, 3.63], [5.6, 8.61, 3.28], [6.82, 5.69, 0.6], [7.77, 0.94, 4.95], [0.6, 7.63, 7.54], [7.58, 8.85, 7.18]]}}, "density": {"method": "The volume that VASP's r²SCAN+rVV10 gave after the learned potential's quench.", "known_error": "It was 4% from the measured density (root mean square) in 45 oxide glasses and dense films.", "g_per_cm3": 3.27}, "thermal_conductivity": {"method": "Calculated by the harmonic theory of Allen and Feldman, in r²SCAN+rVV10 without spin, by our plane-wave PAW DFT code. That relaxed the cell's atoms again at its volume, to 0.003 eV/Å, and found its force constants by perturbation theory, at 500 eV and Γ. They were interpolated to 4×4×4 wavevectors, with the long-ranged forces of the Born charges. A mode's diffusivity sums its couplings to the others by the heat flux, and we gave that sum's delta function a Gaussian's standard deviation of 1.3 meV, which is four spacings of the lower half of the modes. The modes have Bose–Einstein statistics, and the structure is frozen at every temperature. Anharmonicity, the long free paths of sound waves, any electrons' heat and a film's interfaces are left out.", "known_error": "It usually reads low, and it failed its check on films. For about 55 bulk oxide glasses at room temperature, it gave a median 0.8 of the measured value, and 0.65 to 1.1 for eight in ten. About a quarter of those were measured as diffusivities, which we multiplied by our own heat capacities. For 19 oxide and nitride films the median was 0.8 too, but that range was 0.5 to 1.6, and it predicted the changes between one laboratory's films no better than assuming none. In–Zn and In–Ga–Zn oxides read 0.45 to 0.75, and no oxide of Hf or Zr could be checked. Other temperatures are nearly unchecked, and the cold values can be much lower still, as Si₃N₄'s was at 100 K.", "at_300_k_w_per_m_k": 0.64, "along_x_y_and_z_at_300_k_w_per_m_k": [0.549, 0.704, 0.667], "by_temperature_w_per_m_k": {"100 K": 0.348, "150 K": 0.46, "200 K": 0.539, "250 K": 0.597, "300 K": 0.64, "400 K": 0.7, "500 K": 0.738, "600 K": 0.763}}, "dielectric_response": {"method": "Perturbation theory in r²SCAN+rVV10 by our DFT code, on a shifted 2×2×2 mesh, with the ions' part from the harmonic modes at Γ. One soft mode can dominate that part in a cell.", "known_error": "These weren't themselves checked against measurements. In 356 oxide cells both constants were a median 2% above those of a method in VASP, whose static constant erred by about 25% against measured oxides. That one was 1.6 to 1.8 times too high for five of nine films with much La or Zr, and only 0.4 to 0.6 of the four highest measured constants, those of Nb₂O₅, SrTa₂O₆, LaLuO₃ and a bismuth borate.", "electronic_dielectric_constant": 2.58, "static_dielectric_constant": 7.22, "mean_born_charges_e": {"La": 3.81, "O": -1.77, "Si": 3.17, "Sr": 2.48}}, "run_times": ["r²SCAN+rVV10 relaxation, perturbation theory with a field and Allen–Feldman sums in our DFT code (102 atoms): 475 s on 16 vCPUs (AMD EPYC)."]}